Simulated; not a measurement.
{"formula": "HfZrTiNi2Pd2As4", "space_group": "Pm", "property": "Bader charges", "method": {"name": "r²SCAN, with Bader's analysis of the density", "program": "our DFT code", "known_error": "In our tests on over 100 crystals, our DFT code's and VASP's mean charges of an element differed by 0.01 e in the median, and by about 0.3 e at most, in perchlorates, where our DFT code's match a calculation with all the electrons."}, "notes": ["Sites are numbered by element in the order of the structure's list, and are given only where an element's atoms differ by 0.05 e or more.", "A Bader charge is not an oxidation state: in a salt it's usually smaller, and in an alloy it also counts how the atoms share the space.", "Our own script averages the atoms' charges, and gives any maximum of the density on a bond between two like atoms of a non-metal or metalloid to those atoms.", "Electrons between the atoms, as in an electride, count as an atom's unless the density has a maximum there.", "The values leave out spin–orbit coupling."], "structure": {"cell": {"a": 6.398, "b": 3.816, "c": 7.461, "beta": 91.08}, "sites": [["Hf", "1a", 0, 0, 0], ["Zr", "1b", 0.4438, 0.5, 0.4982], ["Ti", "1b", 0.9388, 0.5, 0.636], ["Ni", "1a", 0.6125, 0, 0.7615], ["Ni", "1b", 0.3252, 0.5, 0.8673], ["Pd", "1a", 0.1235, 0, 0.3739], ["Pd", "1b", 0.8373, 0.5, 0.2467], ["As", "1a", 0.231, 0, 0.7016], ["As", "1a", 0.7307, 0, 0.4588], ["As", "1b", 0.2601, 0.5, 0.1731], ["As", "1b", 0.7028, 0.5, 0.925]], "relaxed_in": "r²SCAN", "starting_structure": "a calculated one from the Open Quantum Materials Database"}, "values": {"mean_charges_e": {"Hf": 1.75, "Zr": 1.66, "Ti": 1.41, "Ni": -0.13, "Pd": -0.48, "As": -0.9}, "charges_of_unlike_sites_e": {"Pd1": -0.54, "Pd2": -0.42, "As1": -1.11, "As2": -0.96, "As3": -0.66, "As4": -0.88}, "mean_basin_volumes_Å3": {"Hf": 13.6, "Zr": 13.5, "Ti": 10.7, "Ni": 13.1, "Pd": 18.0, "As": 20.6}}, "ground_state": {"method": "r²SCAN", "program": "our DFT code", "energy_above_hull_meV_per_atom": 27, "magnetic_order": "none"}, "run_times": {"this_property": ["Our DFT code, r²SCAN single point with Bader charges (11 atoms, 480 k-points): 36 s on 16 vCPUs (Intel Xeon)."]}}